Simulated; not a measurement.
{"formula": "SiCCl3F3", "space_group": "C2/m", "property": "effective masses", "method": {"name": "r²SCAN+rVV10 without spin–orbit coupling or phonons, as the bare bands' conductivity masses, averaged over each edge's carriers at 300 K", "program": "The DFT code and BoltzTraP2 26.3.1"}, "notes": ["A carrier's mass is the harmonic mean over directions.", "The distance to the next band is the least at one k-point, among the states within 0.1 eV of the edge.", "Coordinates of k are in the reciprocal axes of the conventional cell.", "The remaining notes are on the crystal's structure and ground state.", "In a crystal of molecules, the gap in r²SCAN+rVV10 was typically 35 to 45% narrower than by G₀W₀ in our tests."], "caution": "Some of these results are doubtful; see the notes after them.", "values": {"electron_mass_mₑ": 2.4, "electron_masses_by_direction_mₑ": {"along b": 1.4, "at 26° from c": 2.4, "at 2° from [101]": 14}, "electron_density_of_states_mass_mₑ": 3.5, "effective_density_of_conduction_states_at_300_K_per_cm3": 1.7e+20, "conduction_bottom_at": "zone-boundary point k = (1, 0, −0.5)", "distance_to_the_next_conduction_band_eV": 0.23, "hole_mass_mₑ": 4.7, "hole_masses_by_direction_mₑ": {"at 2° from the normal to the bc plane": 3.2, "at 2° from c": 4.6, "along b": 9.2}, "hole_density_of_states_mass_mₑ": 9.6, "effective_density_of_valence_states_at_300_K_per_cm3": 7.5e+20, "valence_top_at": "zone-boundary point k = (1, 0, −0.5)", "distance_to_the_next_valence_band_eV": 0.0}, "structure": {"cell": {"a": 11.59, "b": 9.191, "c": 6.051, "beta": 94}, "sites": [["Si", "4i", 0.1907, 0, 0.1776], ["C", "4i", 0.3541, 0, 0.2601], ["Cl", "4i", 0.1702, 0, 0.8441], ["Cl", "8j", 0.1242, 0.1816, 0.3049], ["F", "4i", 0.3744, 0, 0.483], ["F", "8j", 0.093, 0.3819, 0.8173]], "relaxed_in": "r²SCAN+rVV10", "starting_structure": "a measured one from the Crystallography Open Database"}, "ground_state": {"method": "r²SCAN+rVV10", "program": "dft", "energy_above_hull_meV_per_atom": 336, "magnetic_order": "none"}, "notes_on_the_results": {"notes": ["The remaining notes are on the crystal's structure and ground state.", "Its volume ends 5% smaller than in the measured structure from which it began. The calculation leaves out thermal and zero-point expansion."], "on_the_method": {"known_error": "We have no test on crystals of molecules or on bands as narrow as its holes', whose masses depend strongly on the functional, and whose real carriers often hop as small polarons."}}, "run_times": {"this_property": ["r²SCAN+rVV10 single point with band energies, 5 runs (16 atoms, 30 k-points): from 8 s (bands at 55 k-points) to 30 s (bands at 320 k-points) on 16 vCPUs (Intel Xeon), summing to 1.8 min.", "BoltzTraP2, band interpolation and Boltzmann transport (16 atoms, 8 bands, 561 irreducible k-points): 6 s on 4 vCPUs (AMD EPYC).", "Together these used 29 vCPU-minutes."]}}